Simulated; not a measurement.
{"material": "amorphous SiO₂/largely crystalline HfO₂ with an oxide layer of 50% Sc and 50% Zr", "family": "dipole layers between amorphous silica and largely crystalline hafnia", "design": {"dopant": "Sc", "codopant": "Zr", "share": 50}, "added_cations_1e14_per_cm2": {"Sc": 3.63, "Zr": 3.63}, "method": "Learned potentials made this structure. NEP89 quenched the two films, and PET-MAD relaxed them, and then, with every mass set to 25 u, melted the middle of the stack at 5000 K, held it at 3200 K for 4.5 ps, cooled it to 1400 K in 9 ps and then to 100 K, and relaxed it. r²SCAN at 500 eV (PAW, Γ point, dipole correction) then relaxed it for up to 12 steps, towards 0.12 eV/Å. Atoms tagged 0 stayed where the potentials put them, and those tagged 2 moved as one body. The undoped stacks' and crystalline oxides' values were calculated beforehand in the DFT code, with the same PAW files. A threshold shift is the vacuum step of a blank, which is the same stack with a layer of HfO₂, less this stack's.", "check_against_measurements": "This method missed its check: for six elements, differences between mean shifts were 0.32 V off, where 0.25 was allowed and predicting no change gives 0.44. That supports a large change's direction, and not its size. The other quantities are unchecked. Measured with Sc alone, in other stacks: −0.05 V for a whole film of its oxide, with fixed charge taken out (Adachi et al., ECS Transactions 11(4), 157, 2007). No measured shift was compared for Zr.", "limits": "There is no silicon channel, gate metal or fixed charge, and the layer was put at the interface by hand. The potentials have no explicit long-range electrostatics. PET-MAD's energies favour large dipoles more than r²SCAN's do, so it probably exaggerates differences between layers. The slab's free faces can set its gap. The melt's height is fixed by an assumed volume for each oxide, which the added thickness mostly repeats.", "note": "This is one small glass. Its step scatters from glass to glass by 0.6 to 1.2 V, depending on the layer, so only the mean of many is a prediction. A state's shares are as the DFT code divides it among the atoms, and another division would give other shares.", "zero_of_the_shifts": "The blank only adds HfO₂ to HfO₂, which should shift nothing, yet its vacuum step lies 0.26 ± 0.05 V from that of the stack with no layer, for an unknown cause. So the zero of these shifts is unsure by about that much, and those from the blank were mostly more negative than the measured ones. This layer's mean shift is negative from the blank and positive from the stack with no layer, so the calculation doesn't show which way it moves a threshold.", "threshold_shift_of_all_cells_V": {"mean": -0.01, "standard_error": 0.059, "cells": 127, "mean_from_the_stack_with_no_layer": 0.251}, "r2SCAN": {"vacuum_step_hafnia_less_silica_eV": -1.756, "slab_gap_eV": 3.873, "highest_filled_state_shares": {"Si": 0.02, "O": 0.95, "Hf": 0.01, "Sc": 0.01, "Zr": 0.01}, "lowest_empty_state_shares": {"Si": 0.0, "O": 0.39, "Hf": 0.61, "Sc": 0.0, "Zr": 0.0}, "threshold_shift_V": 1.135, "largest_force_left_eV_per_angstrom": 0.088, "dopants": {"Sc": {"effective_coordination_number": 4.5, "oxygen_bond_angstrom": 2.067, "share_of_its_oxygens_on_Si": 0.21, "share_of_its_oxygens_on_Hf": 0.64}, "Zr": {"effective_coordination_number": 5.76, "oxygen_bond_angstrom": 2.098, "share_of_its_oxygens_on_Si": 0.16, "share_of_its_oxygens_on_Hf": 0.79}}, "Si_O_Si_bridges": 44, "oxygens_on_one_Si": 8, "O_O_bonds": 0}, "structure_from_the_learned_potentials": {"cell_angstrom": [10.5, 10.5, 29.0], "elements": "Si O O Si Si O O O O Si O O O Si O Si O Si O O O O Si O Si Si Si Si O O Si O O O Si Si Si Si O O O O Si O O O Si O O O O O O O O Si O O O O O O O O O Si O Si O Si O Si O O O Hf O O Hf O Hf Hf Hf O O Hf Hf O Hf O O O Hf O Hf O O O O O Hf Hf O O Hf O Hf O O O O O O Hf Hf O O Hf O O O O O Hf O Hf O O O Hf O Hf O O O Hf Hf O O Hf O O O O O O O O O O O Sc Sc O O O O Zr O O Zr Zr Zr O Sc Sc", "tags": "0111101011101010110111000111001100110100100001010011111111011110001000012122112121212112222112111121222122111121111221221211222222122112121121211111111111111111111111", "positions_angstrom": [[6.169, 8.598, 8.43], [1.151, 10.124, 11.101], [9.734, 3.176, 9.638], [10.117, 9.928, 10.695], [0.579, 2.563, 13.593], [3.147, 6.063, 6.671], [2.837, 5.159, 10.794], [7.966, 6.501, 5.928], [5.299, 8.059, 9.694], [7.853, 8.478, 11.888], [1.881, 9.186, 13.348], [3.481, 0.656, 8.091], [2.122, 1.568, 16.231], [1.668, 5.991, 7.361], [8.189, 7.425, 10.684], [1.436, 3.488, 6.062], [6.49, 9.323, 11.567], [1.401, 4.999, 15.544], [7.749, 8.847, 8.622], [0.447, 5.2, 16.898], [5.309, 1.142, 10.108], [1.765, 7.509, 11.294], [9.06, 3.06, 6.408], [9.16, 4.525, 7.052], [2.323, 1.757, 8.279], [9.889, 4.021, 11.018], [7.308, 3.959, 12.652], [1.641, 6.185, 10.395], [2.502, 4.258, 5.049], [5.231, 5.897, 5.271], [8.841, 7.885, 9.28], [0.05, 3.057, 12.138], [0.892, 1.212, 8.8], [1.892, 6.64, 8.841], [5.085, 8.536, 11.225], [5.333, 2.497, 11.005], [6.396, 6.218, 6.415], [2.146, 9.013, 11.797], [6.425, 4.864, 7.352], [9.197, 1.808, 7.441], [8.44, 4.452, 11.602], [5.918, 7.503, 7.271], [6.14, 3.351, 6.775], [2.119, 2.193, 6.726], [5.834, 2.175, 7.845], [2.742, 2.982, 9.244], [3.899, 4.96, 5.698], [6.563, 2.639, 12.018], [10.445, 3.09, 5.467], [4.702, 3.563, 6.026], [3.698, 9.355, 11.374], [0.811, 3.956, 14.454], [0.258, 5.367, 10.678], [3.828, 2.723, 11.661], [5.124, 3.831, 10.025], [3.519, 3.771, 10.421], [7.853, 3.569, 14.108], [9.286, 0.649, 10.015], [7.493, 2.953, 5.893], [5.022, 7.328, 12.309], [9.199, 9.446, 12.031], [10.163, 8.722, 9.619], [9.115, 8.124, 15.43], [9.209, 6.753, 8.259], [0.376, 6.528, 6.441], [5.028, 0.92, 8.509], [7.407, 10.277, 13.98], [9.854, 1.72, 8.924], [5.696, 10.062, 8.009], [9.309, 6.097, 6.811], [1.32, 4.409, 7.422], [6.133, 6.706, 13.32], [7.347, 10.112, 22.133], [4.398, 1.05, 17.889], [2.094, 2.376, 23.899], [5.598, 3.748, 22.424], [7.541, 8.352, 18.189], [0.013, 8.209, 17.995], [3.849, 6.331, 23.526], [2.043, 8.215, 20.226], [2.097, 3.746, 22.426], [5.666, 10.096, 18.528], [9.097, 8.998, 22.426], [5.555, 0.957, 20.144], [5.6, 5.186, 23.95], [7.2, 2.304, 19.83], [0.219, 7.386, 19.816], [7.346, 7.586, 21.942], [0.349, 6.333, 23.526], [0.344, 7.585, 21.942], [9.097, 7.627, 23.899], [5.635, 8.8, 20.23], [2.457, 0.178, 14.609], [5.599, 10.436, 23.949], [2.051, 4.54, 18.329], [6.277, 1.736, 16.119], [8.737, 6.082, 19.468], [9.15, 3.133, 20.096], [2.094, 7.626, 23.901], [8.988, 0.14, 16.463], [2.096, 8.997, 22.428], [7.349, 6.332, 23.525], [3.842, 7.585, 21.943], [7.574, 0.561, 18.811], [0.347, 1.083, 23.524], [0.347, 10.11, 22.136], [0.661, 1.956, 19.924], [3.418, 5.992, 18.652], [2.279, 0.868, 20.041], [1.668, 6.533, 15.139], [0.343, 2.334, 21.94], [6.067, 9.363, 16.556], [2.129, 3.482, 20.273], [9.377, 4.519, 18.225], [7.278, 7.322, 19.883], [9.097, 10.436, 23.95], [3.841, 2.334, 21.94], [5.377, 4.887, 18.419], [0.349, 4.862, 22.136], [2.098, 10.435, 23.95], [3.825, 3.438, 18.354], [5.595, 2.377, 23.895], [5.789, 6.613, 17.441], [3.923, 7.57, 19.77], [2.1, 5.184, 23.951], [3.848, 1.083, 23.524], [9.094, 2.377, 23.895], [3.848, 4.861, 22.136], [5.595, 7.627, 23.898], [9.098, 3.748, 22.424], [7.195, 3.782, 18.403], [7.348, 1.084, 23.522], [3.847, 10.11, 22.136], [10.446, 0.603, 18.606], [5.627, 6.21, 20.032], [5.597, 8.998, 22.425], [3.875, 2.009, 19.838], [7.343, 2.337, 21.939], [5.539, 3.51, 20.286], [9.037, 9.728, 18.225], [9.098, 5.186, 23.95], [9.11, 8.712, 20.28], [7.348, 4.863, 22.134], [4.068, 8.744, 18.156], [8.231, 5.389, 16.668], [0.613, 5.514, 19.357], [1.839, 1.617, 13.367], [4.209, 1.417, 14.65], [7.574, 7.475, 13.116], [10.073, 1.613, 14.511], [4.048, 9.377, 14.992], [7.46, 7.171, 16.322], [0.468, 7.919, 16.003], [6.238, 5.154, 12.895], [5.853, 6.969, 14.891], [9.091, 2.888, 16.896], [0.823, 9.877, 15.64], [4.095, 2.485, 16.373], [5.422, 4.121, 16.433], [2.685, 4.284, 16.279], [0.111, 1.49, 16.635], [7.356, 3.476, 16.022], [5.805, 0.124, 14.996], [0.676, 2.995, 18.185], [4.584, 7.948, 16.31], [9.236, 10.062, 14.559]]}, "structure_after_r2SCAN": {"cell_angstrom": [10.5, 10.5, 29.0], "elements": "Si O O Si Si O O O O Si O O O Si O Si O Si O O O O Si O Si Si Si Si O O Si O O O Si Si Si Si O O O O Si O O O Si O O O O O O O O Si O O O O O O O O O Si O Si O Si O Si O O O Hf O O Hf O Hf Hf Hf O O Hf Hf O Hf O O O Hf O Hf O O O O O Hf Hf O O Hf O Hf O O O O O O Hf Hf O O Hf O O O O O Hf O Hf O O O Hf O Hf O O O Hf Hf O O Hf O O O O O O O O O O O Sc Sc O O O O Zr O O Zr Zr Zr O Sc Sc", "tags": "0111101011101010110111000111001100110100100001010011111111011110001000012122112121212112222112111121222122111121111221221211222222122112121121211111111111111111111111", "positions_angstrom": [[6.169, 8.598, 8.43], [1.248, 10.093, 11.083], [9.789, 3.155, 9.679], [10.208, 9.92, 10.664], [0.859, 2.479, 13.615], [3.147, 6.063, 6.671], [2.98, 5.199, 10.736], [7.966, 6.501, 5.928], [5.373, 8.051, 9.738], [7.976, 8.477, 11.911], [1.973, 9.161, 13.37], [3.481, 0.656, 8.091], [2.438, 1.458, 16.272], [1.668, 5.991, 7.361], [8.268, 7.44, 10.685], [1.436, 3.488, 6.062], [6.592, 9.311, 11.631], [1.742, 4.881, 15.584], [7.749, 8.847, 8.622], [0.779, 5.078, 16.932], [5.34, 1.134, 10.105], [1.821, 7.49, 11.313], [9.06, 3.06, 6.408], [9.16, 4.525, 7.052], [2.323, 1.757, 8.279], [10.055, 3.948, 11.078], [7.453, 3.882, 12.684], [1.728, 6.173, 10.398], [2.502, 4.258, 5.049], [5.231, 5.897, 5.271], [8.869, 7.908, 9.264], [0.277, 2.975, 12.167], [0.892, 1.212, 8.8], [1.892, 6.64, 8.841], [5.2, 8.502, 11.284], [5.416, 2.511, 10.971], [6.396, 6.218, 6.415], [2.227, 8.986, 11.812], [6.425, 4.864, 7.352], [9.197, 1.808, 7.441], [8.637, 4.39, 11.712], [5.918, 7.503, 7.271], [6.14, 3.351, 6.775], [2.119, 2.193, 6.726], [5.834, 2.175, 7.845], [2.773, 2.978, 9.246], [3.899, 4.96, 5.698], [6.674, 2.636, 11.954], [10.445, 3.09, 5.467], [4.702, 3.563, 6.026], [3.797, 9.296, 11.436], [1.118, 3.873, 14.478], [0.395, 5.301, 10.722], [3.931, 2.778, 11.65], [5.204, 3.816, 9.956], [3.606, 3.781, 10.38], [7.974, 3.406, 14.126], [9.326, 0.634, 10.025], [7.493, 2.953, 5.893], [5.188, 7.292, 12.376], [9.336, 9.417, 12.012], [10.208, 8.744, 9.556], [9.43, 8.006, 15.492], [9.209, 6.753, 8.259], [0.376, 6.528, 6.441], [5.028, 0.92, 8.509], [7.712, 10.166, 14.044], [9.854, 1.72, 8.924], [5.696, 10.062, 8.009], [9.309, 6.097, 6.811], [1.32, 4.409, 7.422], [6.327, 6.658, 13.352], [7.69, 9.885, 22.199], [4.739, 0.887, 17.946], [2.436, 2.15, 23.965], [5.941, 3.521, 22.489], [7.851, 8.227, 18.241], [0.354, 8.054, 18.045], [4.192, 6.105, 23.592], [2.387, 8.03, 20.303], [2.44, 3.52, 22.492], [6.009, 9.924, 18.588], [9.44, 8.771, 22.492], [5.887, 0.77, 20.199], [5.943, 4.959, 24.016], [7.54, 2.13, 19.882], [0.562, 7.231, 19.863], [7.689, 7.359, 22.008], [0.692, 6.106, 23.592], [0.687, 7.358, 22.008], [9.44, 7.401, 23.965], [5.98, 8.622, 20.304], [2.73, 0.084, 14.637], [5.942, 10.21, 24.015], [2.378, 4.386, 18.378], [6.58, 1.574, 16.17], [9.056, 5.923, 19.498], [9.482, 2.952, 20.176], [2.437, 7.4, 23.967], [9.307, 0.018, 16.513], [2.439, 8.77, 22.493], [7.692, 6.106, 23.591], [4.185, 7.358, 22.009], [7.918, 0.395, 18.873], [0.69, 0.857, 23.59], [0.69, 9.884, 22.202], [0.991, 1.805, 19.973], [3.752, 5.832, 18.705], [2.604, 0.713, 20.093], [2.046, 6.422, 15.212], [0.686, 2.108, 22.006], [6.353, 9.196, 16.588], [2.468, 3.314, 20.332], [9.705, 4.389, 18.246], [7.629, 7.176, 19.94], [9.44, 10.209, 24.015], [4.184, 2.108, 22.006], [5.707, 4.728, 18.465], [0.692, 4.635, 22.202], [2.441, 10.208, 24.016], [4.154, 3.28, 18.406], [5.938, 2.151, 23.961], [6.089, 6.466, 17.484], [4.272, 7.391, 19.831], [2.443, 4.958, 24.017], [4.191, 0.857, 23.59], [9.437, 2.151, 23.961], [4.19, 4.634, 22.202], [5.938, 7.401, 23.964], [9.44, 3.522, 22.49], [7.52, 3.601, 18.446], [7.691, 0.858, 23.588], [4.19, 9.884, 22.202], [10.764, 0.462, 18.66], [5.987, 6.037, 20.073], [5.94, 8.772, 22.491], [4.212, 1.832, 19.886], [7.686, 2.11, 22.005], [5.872, 3.319, 20.352], [9.38, 9.58, 18.248], [9.441, 4.96, 24.015], [9.444, 8.531, 20.34], [7.691, 4.637, 22.2], [4.412, 8.58, 18.237], [8.53, 5.254, 16.714], [0.941, 5.363, 19.398], [2.135, 1.548, 13.401], [4.51, 1.284, 14.689], [7.748, 7.45, 13.13], [10.378, 1.509, 14.549], [4.29, 9.248, 15.047], [7.744, 7.045, 16.366], [0.798, 7.804, 16.044], [6.424, 5.108, 12.927], [6.106, 6.873, 14.939], [9.43, 2.774, 16.914], [1.148, 9.775, 15.752], [4.418, 2.336, 16.426], [5.746, 3.974, 16.489], [3.007, 4.144, 16.326], [0.433, 1.364, 16.689], [7.657, 3.313, 16.074], [6.089, -0.031, 15.043], [1.001, 2.852, 18.235], [4.846, 7.809, 16.358], [9.542, 9.941, 14.596]]}, "run_times": ["melt and quench of 2 cells with the learned potential PET-MAD, 64 runs (166 atoms): 2,042 to 5,586 s each on 4 vCPUs (AMD EPYC, Intel Xeon).", "r²SCAN relaxation, 128 runs (166 atoms): 121 to 901 s each on 16 vCPUs (AMD EPYC, Intel Xeon).", "HSE06 single point, 4 runs (166 atoms): 577 to 1,641 s each on 16 vCPUs (AMD EPYC, Intel Xeon)."]}